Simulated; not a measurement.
{"formula": "C20H20N4O18Tb2", "space_group": "P-1", "property": "Bader charges", "method": {"name": "r²SCAN+rVV10, with Bader's analysis of the density", "program": "our DFT code", "known_error": "In our tests on ten compounds of lanthanides with 4f in the core, our DFT code's charge on the lanthanide was 0.03 to 0.08 e higher than VASP's, and no other element's differed by more."}, "notes": ["Sites are numbered by element in the order of the structure's list, and are given only where an element's atoms differ by 0.05 e or more.", "A Bader charge is not an oxidation state: in a salt it's usually smaller, and in an alloy it also counts how the atoms share the space.", "Our own script averages the atoms' charges, and gives any maximum of the density on a bond between two like atoms of a non-metal or metalloid to those atoms.", "The remaining notes are on the crystal's structure and ground state.", "Tb is calculated as trivalent, with its 4f electrons held in the core, so their moment and levels are left out. Its PAW file is pslibrary's, regenerated with an added f projector that was set by agreement with VASP.", "Tb's filled 4f level can really lie above the anions' bands, and narrow the gap greatly.", "The gap in r²SCAN+rVV10 is usually too narrow, unless a real 4f level lies inside it."], "values": {"mean_charges_e": {"N": -1.34, "H": 0.47, "Tb": 2.34, "C": 0.72, "O": -1.28}, "charges_of_unlike_sites_e": {"N1": -1.36, "N2": -1.31, "H1": 0.63, "H2": 0.15, "H3": 0.54, "H4": 0.62, "H5": 0.63, "H6": 0.62, "H7": 0.13, "H8": 0.63, "H9": 0.64, "H10": 0.05, "C1": 1.74, "C2": 1.12, "C3": 0.4, "C4": 0.02, "C5": 0.45, "C6": 1.74, "C7": -0.01, "C8": 0.0, "C9": 1.71, "C10": -0.02, "O1": -1.27, "O2": -1.25, "O3": -1.24, "O4": -1.27, "O5": -1.3, "O6": -1.27, "O7": -1.29, "O8": -1.3, "O9": -1.3}, "mean_basin_volumes_Å3": {"N": 13.7, "H": 3.1, "Tb": 13.3, "C": 7.7, "O": 16.0}}, "structure": {"cell": {"a": 6.427, "b": 9.505, "c": 10.811, "alpha": 100.7, "beta": 106.96, "gamma": 104.22}, "sites": [["N", "2i", 0.1675, 0.4072, 0.389], ["N", "2i", 0.2789, 0.6053, 0.3137], ["H", "2i", 0.0768, 0.1387, 0.0859], ["H", "2i", 0.1078, 0.3834, 0.181], ["H", "2i", 0.0911, 0.2974, 0.386], ["H", "2i", -0.0767, 0.3306, 0.8165], ["H", "2i", 0.178, 0.4291, 0.8841], ["H", "2i", 0.1865, 0.88, 0.9696], ["H", "2i", 0.2499, 0.4511, 0.6729], ["H", "2i", 0.4395, 0.661, 0.2177], ["H", "2i", 0.4226, 0.6508, 0.0642], ["H", "2i", 0.5109, 0.8943, 0.5026], ["Tb", "2i", 0.1701, 0.1106, 0.813], ["C", "2i", 0.0208, 0.0827, 0.4979], ["C", "2i", 0.1784, 0.4575, 0.2821], ["C", "2i", 0.2675, 0.5309, 0.5004], ["C", "2i", 0.3024, 0.5468, 0.6355], ["C", "2i", 0.3391, 0.6548, 0.4514], ["C", "2i", 0.4077, 0.0269, 0.2312], ["C", "2i", 0.4143, 0.6916, 0.7226], ["C", "2i", 0.4543, 0.7987, 0.5395], ["C", "2i", 0.4653, 0.7091, 0.8691], ["C", "2i", 0.4894, 0.8166, 0.6752], ["O", "2i", 0.0284, 0.8964, 0.6172], ["O", "2i", 0.0703, 0.3339, 0.8789], ["O", "2i", 0.0679, 0.894, 0.898], ["O", "2i", 0.1001, 0.1815, 0.6085], ["O", "2i", 0.2157, 0.9474, 0.2265], ["O", "2i", 0.3181, 0.6312, 0.9049], ["O", "2i", 0.3409, 0.1981, 0.0495], ["O", "2i", 0.4811, 0.0204, 0.8365], ["O", "2i", 0.4699, 0.3253, 0.8417]], "relaxed_in": "r²SCAN+rVV10", "starting_structure": "a measured one from the Crystallography Open Database"}, "ground_state": {"method": "r²SCAN+rVV10", "program": "our DFT code", "energy_above_hull_meV_per_atom": 126, "magnetic_order_without_4f_moments": "none"}, "notes_on_the_results": {"notes": ["The remaining notes are on the crystal's structure and ground state.", "Its volume ends 5% smaller than in the measured structure from which it began. The calculation leaves out thermal and zero-point expansion."]}, "run_times": {"this_property": ["Our DFT code, r²SCAN+rVV10 single point with Bader charges (64 atoms, 72 k-points): 55 s on 16 vCPUs (AMD EPYC)."]}}